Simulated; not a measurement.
{"formula": "Sr2Cu3", "space_group": "P-3m1", "property": "Bader charges", "method": {"name": "r²SCAN+rVV10, with Bader's analysis of the density", "program": "our DFT code", "known_error": "In our tests on over 100 crystals, our DFT code's and VASP's mean charges of an element differed by 0.01 e in the median, and by about 0.3 e at most, in perchlorates, where our DFT code's match a calculation with all the electrons."}, "notes": ["Sites are numbered by element in the order of the structure's list, and are given only where an element's atoms differ by 0.05 e or more.", "A Bader charge is not an oxidation state: in a salt it's usually smaller, and in an alloy it also counts how the atoms share the space.", "Our own script averages the atoms' charges, and gives any maximum of the density on a bond between two like atoms of a non-metal or metalloid to those atoms.", "Electrons between the atoms, as in an electride, count as an atom's unless the density has a maximum there."], "caution": "The crystal's structure or ground state is in some doubt; see the notes after the results.", "structure": {"cell": {"a": 4.187, "c": 8.711}, "sites": [["Sr", "2d", "1/3", "2/3", 0.2888], ["Cu", "1a", 0, 0, 0], ["Cu", "2d", "1/3", "2/3", 0.9529]], "relaxed_in": "r²SCAN+rVV10", "starting_structure": "a calculated one from the Open Quantum Materials Database"}, "values": {"mean_charges_e": {"Sr": 0.82, "Cu": -0.55}, "charges_of_unlike_sites_e": {"Cu1": -0.41, "Cu2": -0.61}, "mean_basin_volumes_Å3": {"Sr": 35.7, "Cu": 20.3}}, "ground_state": {"method": "r²SCAN+rVV10", "program": "our DFT code", "energy_above_hull_meV_per_atom": 12, "magnetic_order": "none"}, "notes_on_the_results": {"notes": ["The remaining notes are on the crystal's structure and ground state.", "No moments are counted, by the atomic spheres and the net moment, but the run that gives the ground state's energy is spin-polarised, which the real crystal may not be. Its spin density's absolute value adds up to 0.10 μB per atom. Other results here may be for a state without spin."]}, "run_times": {"this_property": ["Our DFT code, r²SCAN+rVV10 single point with Bader charges (5 atoms, 882 k-points, spin-polarised): 31 s on 16 vCPUs (Intel Xeon)."]}}